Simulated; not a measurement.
{"series": "HfO2 with 2 Sr on cation sites and 2 anion vacancies, in a cell of 32 formula units, as a (111) film", "what_changes": "the strain", "about": "These values are gathered from the members' own records, and the series may have further members that aren't given here. A pair of members is compared in the methods that have both. The methods disagree on it if two put it in opposite orders, each by more than any stated margin, and it's otherwise too close to tell if one is within that margin. Signs are counted likewise. A percentage is null where the mean size is within the margin. Agreement between methods doesn't show that they're right.", "quantities": [{"quantity": "the monoclinic (P2₁/c) phase's energy over that of the polar phase in the film's named orientation, in meV per formula unit"}, {"quantity": "the tetragonal (P4₂/nmc) phase's energy over that of the polar phase in the film's named orientation, in meV per formula unit"}, {"quantity": "the best-oriented polar phase's energy over that of the polar phase in the film's named orientation, in meV per formula unit"}, {"quantity": "the polar phase's gap, in eV", "methods_and_checks": ["DFT, from structures that the learned potential PET-MAD proposed. Each semilocal functional has its own relaxations, and any other method is a single point on those of r²SCAN+rVV10. A film is a bulk cell, strained from its own composition's stress-free polar phase. The gap counts a defect's level. The nearest checks against measurements follow. The HSE06 gap, against a film of Hf0.5Zr0.5O2: 6% too high on 1 value (mark 10%). This met our marks."], "agreement": {"margin": 0.03, "all methods": {"on_each_pair's_order": {"agree": 3, "disagree": 0}}, "r²SCAN against r²SCAN+rVV10": {"on_each_pair's_order": {"agree": 3, "disagree": 0}, "mean_difference": 0.05, "mean_absolute_difference_as_percent_of_the_mean_size": 1.2}, "PBEsol against r²SCAN+rVV10": {"on_each_pair's_order": {"agree": 3, "disagree": 0}, "mean_difference": -0.483, "mean_absolute_difference_as_percent_of_the_mean_size": 11.3}, "LDA against r²SCAN+rVV10": {"on_each_pair's_order": {"agree": 3, "disagree": 0}, "mean_difference": -0.51, "mean_absolute_difference_as_percent_of_the_mean_size": 12.0}}}, {"quantity": "the barrier to uniform reversal across the cation planes, in meV per formula unit"}, {"quantity": "the barrier on the lowest free path found, in meV per formula unit"}, {"quantity": "the polarisation that reverses across the cation planes, in μC/cm²", "methods_and_checks": ["DFT, from structures that the learned potential PET-MAD proposed. Each semilocal functional has its own relaxations, and any other method is a single point on those of r²SCAN+rVV10. A film is a bulk cell, strained from its own composition's stress-free polar phase. The nearest checks against measurements follow, for r²SCAN+rVV10. The polarisation by the tetragonal route, against spontaneous ones inferred from Y-doped HfO2 films: 12% off on 3 values (mark 20%). This met our marks. That polarisation, against √3 times the remanent one of (111) HfO2 films with Ce, Y or Zr: 2.1 times as large on 5 values (mark 20%); the changes are 46% off; 2 of 2 go the right way. This missed our marks. A remanent value counts only the part of a film that is polar and switches."]}]}